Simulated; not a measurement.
{"formula": "K3PaSe4", "space_group": "Cmmm", "property": "effective masses", "method": {"name": "r²SCAN+rVV10 without spin–orbit coupling or phonons, as the bare bands' conductivity masses, averaged over each edge's carriers at 300 K", "program": "The DFT code and BoltzTraP2 26.3.1"}, "notes": ["A carrier's mass is the harmonic mean over directions.", "The distance to the next band is the least at one k-point, among the states within 0.1 eV of the edge.", "Values are capped at 50 mₑ. A heavier mass is only rough, and the interpolation's noise can make it far too light.", "In reality an actinide's 5f bands are much changed by spin–orbit coupling and by correlation, which are left out, so the figures for any edge that is made of them are only a rough guide.", "Coordinates of k are in the reciprocal axes of the conventional cell.", "The remaining notes are on the crystal's structure and ground state.", "Few compounds of Pa have been made, so a missing competing phase is likelier than usual.", "The gap in r²SCAN+rVV10 is typically 20 to 30% too narrow, by our tests.", "With spin–orbit coupling a gap in r²SCAN+rVV10 is usually too narrow, so it needn't be nearer the real one than the gap without."], "caution": "Some of these results are doubtful; see the notes after them.", "structure": {"cell": {"a": 9.173, "b": 12.664, "c": 4.34}, "sites": [["K", "2a", 0, 0, 0], ["K", "4f", 0.25, 0.25, 0.5], ["Pa", "2b", 0.5, 0, 0], ["Se", "4h", 0.294, 0, 0.5], ["Se", "4i", 0, 0.288, 0]], "relaxed_in": "r²SCAN+rVV10", "starting_structure": "a calculated one from the Open Quantum Materials Database"}, "values": {"electron_mass_mₑ": 9.0, "electron_masses_by_direction_mₑ": {"along c": 3.1, "along a": "over 50", "along b": "over 50"}, "electron_density_of_states_mass_mₑ": 16, "effective_density_of_conduction_states_at_300_K_per_cm3": 1.5e+21, "conduction_bottom_at": "zone-boundary point k = (0, 1, 0.5)", "distance_to_the_next_conduction_band_eV": 0.01, "hole_mass_mₑ": 1.4, "hole_masses_by_direction_mₑ": {"along c": 1.2, "along a": 1.4, "along b": 1.8}, "hole_density_of_states_mass_mₑ": 1.4, "effective_density_of_valence_states_at_300_K_per_cm3": 4e+19, "valence_top_at": "zone-boundary point k = (0, 1, 0)", "distance_to_the_next_valence_band_eV": 0.25}, "ground_state": {"method": "r²SCAN+rVV10", "program": "dft", "energy_above_hull_meV_per_atom": 34, "magnetic_order": "none"}, "notes_on_the_results": {"notes": ["Electrons, whose edge lies at the zone-boundary point k = (0, 1, 0.5): 3.11 mₑ along c, 80 along a and 3500 along b, with a harmonic mean of 8.97. Their density-of-states mass, with all bands and valleys, is 15.6 mₑ. At the edge's own wavevector, the next band lies 0.05 eV higher. Among the states within 0.1 eV of the edge, that vertical distance falls to about 0.01 eV.", "HSE06 puts the conduction bottom at zone-boundary point k = (0.5, 0.5, 0.5), so the electrons' masses may differ from these.", "The remaining notes are on the crystal's structure and ground state.", "The crystal lies 34 meV per atom above another structure of this formula, one built by analogy with a form of K₃USe₄, in space group P2/c."], "on_the_method": {"known_error": "We have no test on bands as narrow as its electrons', whose masses depend strongly on the functional, and whose real carriers often hop as small polarons."}}, "run_times": {"this_property": ["r²SCAN+rVV10 single point with band energies, 2 runs (8 atoms, 40 k-points): 10 s (bands at 33 k-points) and 12 s (bands at 48 k-points) on 4 vCPUs (AMD EPYC).", "r²SCAN+rVV10 single point with band energies, 3 runs (8 atoms, 40 k-points): from 10 s (bands at 285 k-points) to 15 s (bands at 320 k-points) on 16 vCPUs (AMD EPYC), summing to 38 s.", "BoltzTraP2, band interpolation and Boltzmann transport (8 atoms, 7 bands, 326 irreducible k-points): 5 s on 4 vCPUs (Intel Xeon).", "Together these used 12 vCPU-minutes."]}}